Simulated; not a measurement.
{"step": "Al(C2H5)3* + CuCl* → Al(C2H5)3Cl* + Cu*", "face": "θ-CuAl₂(101)", "about": "Part of a network of reactions for the thermal atomic layer deposition of CuAl2 on itself. The slab was cut from the crystal at rev-vdW-DF2's lattice (a = 6.044, c = 4.870 Å), and is 6.3 Å thick, with its lowest 42% of atoms held and Al and Cu outermost. In rev-vdW-DF2 its surface energy is 20% above that of the lowest face that was tried, (001), at chemical potentials midway between those of the film's equilibria with its two neighbouring solids. In rev-vdW-DF2's tests of this slab with Cl, CO and an adatom, a finer k-mesh than the energies' moved an energy of adsorption by up to 0.03 eV (2.5%), a wider cell (where the site was the same) by 0.01 eV (1.1%), and more held layers by 0.11 eV (10.4%), where the percentages are of those energies' mean size. By rev-vdW-DF2's static energies this ending would take up more Al even at the film's Al-poor limit, so a lone fragment here binds to a face that would probably be partly covered. The film is taken to be this form of the crystal, though it may grow in another, or be amorphous.", "method": "Plane-wave PAW DFT in our DFT code. rev-vdW-DF2 made the structures and vibrations, from starts that learned potentials proposed, and r²SCAN+rVV10, optB88-vdW and RPBE are single points on those structures. optB88-vdW is close kin to rev-vdW-DF2, so their agreement shows little, and RPBE has no dispersion, so it binds large fragments too weakly. A star marks what is adsorbed. Each fragment is alone in its cell on a clean face, where a film that grows is crowded and rough. Energies are electronic, with no zero-point energy unless they say so. The slab is Al48Cu24, with its lowest 30 atoms held, in a cell of 1.41 nm² by 25 Å, with a dipole correction. Its k-mesh is 2×2 shifted for structures and 3×3 shifted for energies, which are extrapolated from a Gaussian smearing of 0.2 eV. Each energy had a search for lower electronic states. rev-vdW-DF2's also tested for a magnet, and the other methods have spin only where it found one. Wavenumbers are with the slab held still, so by the reduced mass the stretch of a bond to one of its atoms is too low, by up to about half where that atom is much the lighter. Reactants and products are each at their lowest found, and apart, from runs that aren't among those timed here. For a metal complex that any cycle doses, a whole silane, H2, O2, O3 and N2O, that is only among the forms in which it lands from the gas. Atoms count as bonded within 1.22 times the sum of their covalent radii plus 0.1 Å, and hollows of different stacking aren't told apart.", "search": "The learned potential PET-MAD began 36 scans and 80 guesses with the bonds half made, and refined the lowest. Another learned potential climbed from 32 copies of the lowest tops. DFT tried 3 of the lowest paths, and a lower one may exist. Moves between sites and conformers are taken to be faster than the step. One calculator jumped between all these structures, which is the likely cause of any warning on its trajectory's energy.", "known_errors": ["Against 15 barriers of small molecules on Ru, Rh, Ir and NiAl, derived from measurements (three are those of functionals that match molecular beams, one of them RPBE), the mean absolute error was 0.41 eV (46% of the mean size) in rev-vdW-DF2, 0.50 (55%) in r²SCAN+rVV10, 0.35 (39%) in optB88-vdW and 0.16 (18%) in RPBE. On average rev-vdW-DF2 put the 7 from the gas 0.56 eV (77%) too low, the 5 splittings on the surface 0.29 eV (31%) too low and the 3 recombinations 0.28 eV (22%) too high. In rev-vdW-DF2, 29 differences between them of over 0.2 eV (0.87 on average) were 58% off, and 86% had the right sign. So rev-vdW-DF2 missed our pass mark (0.2 eV and 25%, with differences under 50% off and 85% right in sign). RPBE met it. Trends between faces are barely tested. No measured case had a halogen, a precursor or a large ligand, or was on Mo or a silicide.", "In all 26 whole reactions that were checked against tabulated enthalpies (of metal halides, carbonyls and RuO₄), all four methods put the way from the gaseous precursor to the film too far uphill, by a mean 1.6 to 1.9 eV a molecule (47% to 57% of the mean size). Their spread doesn't show this error, and how it's shared among the steps is unknown.", "A random 162 steps were searched again on PET-MAD alone, about three times as hard and from another seed. In rev-vdW-DF2 its top was over 0.1 eV lower (about 14% of a typical barrier) in 24, and that much higher in 11. Only 10 of the lower ones were converged saddles that lead to the products, and those were at most 0.5 eV lower.", "As a test of the program alone, VASP made r²SCAN+rVV10 single points on the same structures for 1099 steps of smaller fragments without spin. Its barriers differed from our DFT code's by a mean 0.004 eV (0.6% of their mean size), and by at most 0.03."], "outcome": "On the lowest proposed path DFT couldn't converge this step's saddle, so the barrier is only an estimate, which may be too high or too low. The top is no stationary point: DFT relaxed it with its reacting coordinates held where PET-MAD's path was highest, and with springs on any other bond within the adsorbate that was about to part. ", "reaction_energy_eV": {"rev-vdW-DF2": 0.18, "r²SCAN+rVV10": 0.36, "optB88-vdW": 0.09, "RPBE": -0.05, "range": "0.41 eV, 241% of their mean size (0.27 eV without RPBE)", "signs": "differ, but only by RPBE's"}, "in_rev-vdW-DF2": {"apart": {"Al(C2H5)3*": "Al to 1 Al and 1 Cu; C to 1 Al", "CuCl*": "Cu to 5 Al and 1 Cu; Cl to 1 Al", "Al(C2H5)3Cl*": "Cl to 1 Al", "Cu*": "Cu to 5 Al and 1 Cu"}, "at_the_top": {"bonds_to_the_slab_Å": {"Cu23–Al(s)": [2.41, 2.46, 2.7], "Cu23–Cu(s)": [2.66], "Cl24–Al(s)": [2.43]}, "own_bonds_Å": {"Al1–C2": 2.41, "C2–C5": 1.53, "Al1–C9": 2.0, "C9–C12": 1.54, "Al1–C16": 2.0, "C16–C19": 1.53, "Al1–Cu23": 2.79, "C2–Cu23": 2.05, "Al1–Cl24": 2.24}, "bader_charge_e": -1.04, "bader_charges_e": {"Al1": 2.2, "C2": -0.48, "C5": 0.03, "C9": -0.64, "C12": 0.03, "C16": -0.62, "C19": 0.04, "Cu23": -0.46, "Cl24": -0.89}, "work_function_eV": {"clean": 4.6, "with_it": 4.63}, "d_band_centre_of_the_bonded_atoms_when_clean_eV": -3.3, "largest_move_of_a_slab_atom_Å": 0.28, "wavenumbers_cm-1": "59i 18 34 36 48 59 66 79 95 99 101 128 135 146 176 192 199 232 235 246 261 272 323 363 384 499 528 593 616 637 878 897 913 927 936 944 965 983 994 1129 1163 1176 1200 1209 1227 1359 1360 1363 1367 1386 1397 1434 1441 1443 1447 1454 1458 2800 2889 2896 2918 2918 2927 2935 2939 2970 2974 2978 2982 2992 3001 3002"}}, "run_times": ["a search for a fragment's poses with the learned potential PET-MAD (94 atoms): 1,495 s on 16 vCPUs (AMD EPYC).", "a search for a step's saddles with the learned potential PET-MAD (96 atoms): 3,370 s on 16 vCPUs (Intel Xeon).", "rev-vdW-DF2 search for a saddle and its ends in our DFT code, with the learned potential PET-MAD choosing the steps (96 atoms): 5,091 s on 16 vCPUs (AMD EPYC).", "rev-vdW-DF2 relaxation of a slab in our DFT code (72 atoms): 53 s on 16 vCPUs (Intel Xeon).", "rev-vdW-DF2 single point on a slab in our DFT code, with a search for lower electronic states, 3 runs (72 to 96 atoms): 18 to 523 s each on 16 vCPUs (AMD EPYC, Intel Xeon).", "r²SCAN+rVV10 single point on a slab in our DFT code, with a search for lower electronic states, 2 runs (72 to 96 atoms): 144 to 322 s each on 16 vCPUs (AMD EPYC, Intel Xeon).", "optB88-vdW single point on a slab in our DFT code, with a search for lower electronic states, 2 runs (72 to 96 atoms): 32 to 229 s each on 16 vCPUs (Intel Xeon).", "RPBE single point on a slab in our DFT code, with a search for lower electronic states, 2 runs (72 to 96 atoms): 27 to 46 s each on 16 vCPUs (AMD EPYC, Intel Xeon).", "searches for saddles and their ends with a learned potential, and not DFT (96 atoms): 44 s on one shared H100.", "rev-vdW-DF2 force constants of an adsorbate by finite differences in our DFT code, 4 runs (96 atoms): 494 to 741 s each on 16 vCPUs (AMD EPYC)."]}